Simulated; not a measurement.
{"formula": "K4CuAuSb2", "space_group": "C2/m", "property": "electric field gradients and quadrupole couplings", "method": {"name": "r²SCAN+rVV10", "program": "dft", "known_error": "These runs use's own PAW data, which differ from the ground state's."}, "notes": ["The gradients are for atoms at rest. Vzz is the tensor's principal value of largest size. A coupling is the size of eQVzz/h, for the isotope's tabulated quadrupole moment Q (Stone, IAEA, INDC(NDS)-0833, 2021).", "Spin–orbit coupling is left out, which can move the gradients at and beside Au and Sb. In our tests it moved some heavy elements' by next to nothing, and Bi's in Bi₂Se₃ by over half.", "The remaining notes are on the crystal's structure and ground state.", "The gap in r²SCAN+rVV10 is typically 20 to 30% too narrow, by our tests."], "structure": {"cell": {"a": 7.911, "b": 10.411, "c": 6.234, "beta": 91.29}, "sites": [["K", "8j", 0.1585, 0.3302, 0.2548], ["Cu", "2a", 0, 0, 0], ["Au", "2c", 0, 0, 0.5], ["Sb", "4i", 0.2595, 0, 0.2363]], "relaxed_in": "r²SCAN+rVV10", "starting_structure": "a calculated one from the Open Quantum Materials Database"}, "values": {"sites": {"K": {"Vzz_1e21_V_per_m2": -0.82, "asymmetry": 0.1, "isotope": "39K", "quadrupole_coupling_size_MHz": 1.19, "highest_NQR_line_MHz": 0.595}, "Cu": {"Vzz_1e21_V_per_m2": -7.73, "asymmetry": 0.04, "isotope": "63Cu", "quadrupole_coupling_size_MHz": 41.1, "highest_NQR_line_MHz": 20.6}, "Au": {"Vzz_1e21_V_per_m2": -48.3, "asymmetry": 0.05, "Vzz_axis": "towards a neighbouring Sb", "isotope": "197Au", "quadrupole_coupling_size_MHz": 638, "highest_NQR_line_MHz": 319}, "Sb": {"Vzz_1e21_V_per_m2": 12.8, "asymmetry": 0.25, "isotope": "121Sb", "quadrupole_coupling_size_MHz": 168, "highest_NQR_line_MHz": 49.7}}}, "ground_state": {"method": "r²SCAN+rVV10", "program": "dft", "energy_above_hull_meV_per_atom": 18, "magnetic_order": "none"}, "notes_on_the_results": {"notes": ["By Löwdin's projections in the DFT code, Au's d orbitals hold 9.79 electrons, and dxy + dx²−y² − (dxz + dyz)/2 − dz² is +0.14, with z along the axis of Vzz. These counts move charge from anions to cations, so they compare only between sites with like neighbours, and to about 0.03 electron. A positive imbalance makes Vzz more positive, but uneven p orbitals, which aren't counted, often outweigh it.", "The gradient at Au is less sure than the known error says. Those of linear gold(I) were 11 to 38% too small, and those of square-planar gold(III) up to 1.9 mm/s off, most of all where the measured one is near zero."]}, "run_times": {"this_property": ["r²SCAN+rVV10 single point with electric field gradients (8 atoms, 144 k-points): 14 s on 4 vCPUs (Intel Xeon).", "r²SCAN+rVV10 single point (8 atoms, 144 k-points): 41 s on 4 vCPUs (Intel Xeon).", "Together these used 3.7 vCPU-minutes."]}}